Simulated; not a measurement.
{"formula": "Zr5Ga2Bi", "space_group": "I4/mcm", "property": "Bader charges", "method": {"name": "r²SCAN, with Bader's analysis of the density", "program": "our DFT code", "known_error": "In our tests on over 100 crystals, our DFT code's and VASP's mean charges of an element differed by 0.01 e in the median, and by about 0.3 e at most, in perchlorates, where our DFT code's match a calculation with all the electrons."}, "notes": ["A Bader charge is not an oxidation state: in a salt it's usually smaller, and in an alloy it also counts how the atoms share the space.", "Our own script averages the atoms' charges, and gives any maximum of the density on a bond between two like atoms of a non-metal or metalloid to those atoms.", "Electrons between the atoms, as in an electride, count as an atom's unless the density has a maximum there.", "The values leave out spin–orbit coupling."], "values": {"mean_charges_e": {"Zr": 0.98, "Ga": -1.59, "Bi": -1.72}, "mean_basin_volumes_Å3": {"Zr": 18.4, "Ga": 23.0, "Bi": 32.0}}, "structure": {"cell": {"a": 7.315, "c": 12.722}, "sites": [["Zr", "4c", 0, 0, 0], ["Zr", "16l", 0.159, 0.659, 0.1466], ["Ga", "8h", 0.3637, 0.8637, 0], ["Bi", "4a", 0, 0, 0.25]], "relaxed_in": "r²SCAN", "starting_structure": "a calculated one from the Alexandria database"}, "ground_state": {"method": "r²SCAN", "program": "our DFT code", "energy_above_hull_meV_per_atom": 24, "magnetic_order": "none"}, "run_times": {"this_property": ["Our DFT code, r²SCAN single point with Bader charges (16 atoms, 245 k-points): 36 s on 4 vCPUs (AMD EPYC)."]}}